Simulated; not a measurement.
{"formula": "Er2Rh3Ge5", "space_group": "C2/c", "property": "Bader charges", "method": {"name": "r²SCAN, with Bader's analysis of the density", "program": "our DFT code", "known_error": "In our tests on ten compounds of lanthanides with 4f in the core, our DFT code's charge on the lanthanide was 0.03 to 0.08 e higher than VASP's, and no other element's differed by more."}, "notes": ["Sites are numbered by element in the order of the structure's list, and are given only where an element's atoms differ by 0.05 e or more.", "A Bader charge is not an oxidation state: in a salt it's usually smaller, and in an alloy it also counts how the atoms share the space.", "Our own script averages the atoms' charges, and gives any maximum of the density on a bond between two like atoms of a non-metal or metalloid to those atoms.", "Electrons between the atoms, as in an electride, count as an atom's unless the density has a maximum there.", "The remaining notes are on the crystal's structure and ground state.", "Er is calculated as trivalent, with its 4f electrons held in the core, so their moment and levels are left out. Its PAW file is pslibrary's, regenerated with an added f projector that was set by agreement with VASP."], "values": {"mean_charges_e": {"Er": 1.68, "Rh": -0.87, "Ge": -0.15}, "charges_of_unlike_sites_e": {"Rh1": -0.64, "Rh2": -0.99, "Ge1": 0.0, "Ge2": -0.21, "Ge3": -0.06, "Ge4": -0.23}, "mean_basin_volumes_Å3": {"Er": 15.9, "Rh": 19.1, "Ge": 17.1}}, "structure": {"cell": {"a": 11.292, "b": 12.035, "c": 5.828, "beta": 118.22}, "sites": [["Er", "8f", 0.2296, 0.1384, 0.2329], ["Rh", "4e", 0, 0.5021, 0.25], ["Rh", "8f", 0.0996, 0.1424, 0.6224], ["Ge", "4e", 0, 0.011, 0.25], ["Ge", "4e", 0, 0.2778, 0.25], ["Ge", "4e", 0, 0.7091, 0.25], ["Ge", "8f", 0.1684, 0.4042, 0.1679]], "relaxed_in": "r²SCAN", "starting_structure": "a calculated one from the Materials Project"}, "ground_state": {"method": "r²SCAN", "program": "our DFT code", "energy_above_hull_meV_per_atom": 9, "magnetic_order_without_4f_moments": "none"}, "run_times": {"this_property": ["Our DFT code, r²SCAN single point with Bader charges (20 atoms, 288 k-points): 48 s on 16 vCPUs (AMD EPYC)."]}}